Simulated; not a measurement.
{"formula": "NiPd5Pt6", "space_group": "Immm", "property": "orbital make-up of the electronic states", "method": {"name": "r²SCAN, with Löwdin's projections of the states", "program": "our DFT code", "known_error": "In our tests on 61 crystals, our DFT code and VASP agreed within 0.05 eV on a centre and 1 point on a share nine times in ten, but another choice of orbitals often changes a share by 10 to 60% of itself, and typically moves a centre by 0.1 eV, or by 0.3 for an early metal's d and 0.7 for a metal's p."}, "notes": ["Our DFT code projects the states on free atoms' orbitals, made orthogonal by Löwdin's method, and our own script averages over energy, so counts and shares are approximate.", "A shell's centre is the mean energy of the middle 80% of its filled states, over all its element's atoms, and its marks are the means around their 10% and 90% points. Its count includes its share of the bonds, so a formally empty shell has one too.", "Energies are from the Fermi level, and states are counted down to −12 eV. A shell may have gaps between its marks, so its centre is a mean and needn't be a level. Weight in a distant band can pull a mark far out, and the centre too.", "Densities of states are of both spins, and are converged to about 5%, except beside narrow peaks and in dips. Those at the Fermi level are averaged over about 0.1 eV, so beside a steep edge they take in its tail.", "The rest of the states lies in shells that aren't named, such as most elements' outer s, or in no orbital, as between the atoms. Most metals' empty p shells aren't projected on, so their neighbours' counts and shares take in part of that weight.", "These states are calculated without spin–orbit coupling, which would split Pt 5d.", "The remaining notes are on the crystal's structure and ground state.", "r²SCAN can give a metal moments that are too large, or that the real one lacks, and can choose the wrong order."], "caution": "The crystal's structure or ground state is in some doubt; see the notes after the results.", "values": {"filled_shells": {"Ni 3d": {"electrons_per_atom": 8.6, "centre_eV": -2.15, "lower_mark_eV": -4.3, "upper_mark_eV": -0.5}, "Pd 4d": {"electrons_per_atom": 9.2, "centre_eV": -2.86, "lower_mark_eV": -5.4, "upper_mark_eV": -0.6}, "Pt 5d": {"electrons_per_atom": 9.0, "centre_eV": -3.21, "lower_mark_eV": -5.6, "upper_mark_eV": -0.7}}, "states_at_the_fermi_level_per_eV_per_atom": 1.27, "mean_states_per_eV_per_atom_in_ranges_from_the_fermi_level": {"−1.5 to 0 eV": 1.51, "−0.3 to 0 eV": 1.51, "0 to 0.3 eV": 1.11, "0 to 1.5 eV": 0.55}, "shares_at_the_fermi_level_percent": {"Pt 5d": 47, "Pd 4d": 39, "Ni 3d": 8, "the rest": 6}, "states_at_the_fermi_level_per_eV_per_atom_of_its_element": {"Ni 3d": 1.29, "Pd 4d": 1.17, "Pt 5d": 1.2}}, "structure": {"cell": {"a": 3.882, "b": 7.824, "c": 11.711}, "sites": [["Ni", "2a", 0, 0, 0], ["Pd", "2d", 0.5, 0, 0.5], ["Pd", "4i", 0, 0, 0.3358], ["Pd", "4j", 0.5, 0, 0.1657], ["Pt", "4h", 0, 0.2594, 0.5], ["Pt", "8l", 0, 0.2459, 0.1647]], "relaxed_in": "r²SCAN", "starting_structure": "a calculated one from the Alexandria database"}, "ground_state": {"method": "r²SCAN", "program": "our DFT code", "energy_above_hull_meV_per_atom": 17, "magnetic_order": "ferromagnetic", "kind_of_order_is_decided_in_this_method": false}, "notes_on_the_results": {"notes": ["Within 1.5 eV of the Fermi level the density of states, per eV and atom and averaged over about 0.1 eV, is highest (1.63) at −0.25 eV. Within 1.5 eV of the Fermi level it is lowest (0.26) at the upper end of that range.", "The remaining notes are on the crystal's structure and ground state.", "A distortion to a lower symmetry shifts atoms by up to 0.01 Å, which is averaged out in the structure that is given."]}, "run_times": {"this_property": ["Our DFT code, r²SCAN single point with density of states, 2 runs (48 atoms, 972-point k-mesh for the density of states, spin-polarised): 52 min (300 k-points) and 2.6 h (588 k-points) on 32 vCPUs (Intel Xeon)."]}}